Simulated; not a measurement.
{"material": "amorphous La₀.₇Be₀.₃O₁.₃₅ on 4H-SiC", "family": "amorphous insulators on GaN and silicon carbide", "design": {"channel": "4H-SiC", "host": "La", "guest": "Be", "share": 0.3, "nitrogen": 0}, "what": "one periodic stack of amorphous La₀.₇Be₀.₃O₁.₃₅ and 4H-SiC(0001), with two interfaces", "formula": "Be12La28C120H24O66Si120", "method": "Quenched from the melt with the learned potential PET-MAD, and partly relaxed in r²SCAN with the channel's inner planes held. The barriers use this stack's line-up, HSE06 edges for the channel, and dielectric-dependent PBE0 edges for the vibrating glass. The channel is two mirrored halves, whose backs are capped with hydrogen and face each other across a gap.", "check_against_measurements": {"summary": "Barriers for holes were compared with 18 photoemission values from three groups, mostly of simple oxides on GaN. A change of insulator within one group's values was 0.63 eV off, against 1.03 eV for predicting no change, but among the metal oxides alone it was hardly better than predicting no change. Barriers for electrons failed the same check (1.6 eV off, no better than no change), and oxynitrides, the interface's own dipole and the other properties are unchecked.", "properties": {"barrier for holes": {"bar": "missed, with an error in a change of 0.63 eV, where 0.5 was allowed and predicting no change gives 1.03", "least_change_taken_as_resolved": "0.65 eV"}}, "failed": {"barrier for electrons": "an error in a change of 1.63 eV, against a bar of 0.50 and 1.60 for predicting no change"}}, "known_limit": "Against 12 measured cases on GaN and SiC, ten of this method's conduction edges were within about 0.8 eV, as often high as low. MgO's was about 3 eV too low, and that of an oxide of Al and Ti 1.5 eV too high. So a change in the barrier for electrons between insulators was no better than predicting none.", "caveats": ["By our own rule, a cell is partly crystallised if its cations' strongest Bragg peak is over half a perfect crystal's. Glassy ones have 0.15 to 0.4 of it, and some lie between.", "The hybrid's gaps of these glasses can miss those of real films by about 2 eV either way. Silica's is 9.9 eV against a measured 8.9 (Afanas'ev and Stesmans, 2000), and MgO's barriers on GaN are 2.3 eV for holes and 0.1 for electrons, against a measured 1.2 and 2.8 (Supardan and colleagues, 2019)."], "quench_ps": 13.8, "partly_crystallised": false, "strongest_bragg_peak_of_the_cations": 0.34, "barriers_ev": {"electrons": 0.125, "holes": 2.415}, "r2scan_gap_at_one_k_point_ev": 2.399, "largest_force_left_ev_angstrom": 0.207, "structure_from_learned_potential": {"lattice_angstrom": [[9.228, 5.328, 0.0], [-9.228, 5.328, 0.0], [0.0, 0.0, 45.545]], "sites_fractional": [["Si", 0.9936, 0.496, 0.6018], ["Si", 0.1672, 0.8341, 0.6019], ["Si", 0.001, 0.0006, 0.6031], ["Si", 0.1696, 0.3382, 0.6025], ["Si", 0.337, 0.6692, 0.6021], ["Si", 0.333, 0.1712, 0.6016], ["Si", 0.505, 0.5001, 0.5978], ["Si", 0.6677, 0.8307, 0.6035], ["Si", 0.4979, 0.9992, 0.6036], ["Si", 0.6642, 0.3342, 0.6004], ["Si", 0.8322, 0.6636, 0.5997], ["Si", 0.8314, 0.1656, 0.6053], ["C", 0.1659, 0.6647, 0.589], ["C", 0.3333, 0.0018, 0.5885], ["C", 0.1651, 0.1685, 0.5885], ["C", 0.336, 0.5025, 0.5879], ["C", 0.5024, 0.835, 0.5889], ["C", 0.4989, 0.3312, 0.586], ["C", 0.6693, 0.6696, 0.5865], ["C", 0.8331, 0.0004, 0.59], ["C", 0.6664, 0.1661, 0.5896], ["C", 0.8319, 0.4981, 0.5865], ["C", 0.0, 0.8336, 0.5884], ["C", 0.9982, 0.3311, 0.5893], ["Si", 0.1665, 0.6663, 0.5469], ["Si", 0.3336, 0.0004, 0.5469], ["Si", 0.1659, 0.1668, 0.5468], ["Si", 0.3333, 0.5005, 0.5463], ["Si", 0.5006, 0.8338, 0.547], ["Si", 0.4996, 0.3323, 0.5454], ["Si", 0.6674, 0.668, 0.5457], ["Si", 0.8332, 0.0004, 0.5475], ["Si", 0.6668, 0.1662, 0.5472], ["Si", 0.8332, 0.4995, 0.5457], ["Si", 0.0002, 0.8338, 0.5466], ["Si", 0.9991, 0.3321, 0.5471], ["C", 0.1667, 0.5, 0.5327], ["C", 0.3333, 0.8333, 0.5327], ["C", 0.1667, 1.0, 0.5327], ["C", 0.3333, 0.3333, 0.5327], ["C", 0.5, 0.6667, 0.5327], ["C", 0.5, 0.1667, 0.5327], ["C", 0.6667, 0.5, 0.5327], ["C", 0.8333, 0.8333, 0.5327], ["C", 0.6667, 1.0, 0.5327], ["C", 0.8333, 0.3333, 0.5327], ["C", 0.0, 0.6667, 0.5327], ["C", 0.0, 0.1667, 0.5327], ["Si", 0.1667, 0.5, 0.4911], ["Si", 0.3333, 0.8333, 0.4911], ["Si", 0.1667, 1.0, 0.4911], ["Si", 0.3333, 0.3333, 0.4911], ["Si", 0.5, 0.6667, 0.4911], ["Si", 0.5, 0.1667, 0.4911], ["Si", 0.6667, 0.5, 0.4911], ["Si", 0.8333, 0.8333, 0.4911], ["Si", 0.6667, 1.0, 0.4911], ["Si", 0.8333, 0.3333, 0.4911], ["Si", 0.0, 0.6667, 0.4911], ["Si", 0.0, 0.1667, 0.4911], ["C", 0.1667, 0.6667, 0.4773], ["C", 0.3333, 0.0, 0.4773], ["C", 0.1667, 0.1667, 0.4773], ["C", 0.3333, 0.5, 0.4773], ["C", 0.5, 0.8333, 0.4773], ["C", 0.5, 0.3333, 0.4773], ["C", 0.6667, 0.6667, 0.4773], ["C", 0.8333, 0.0, 0.4773], ["C", 0.6667, 0.1667, 0.4773], ["C", 0.8333, 0.5, 0.4773], ["C", 0.0, 0.8333, 0.4773], ["C", 0.0, 0.3333, 0.4773], ["Si", 0.1667, 0.6667, 0.4358], ["Si", 0.3333, 0.0, 0.4358], ["Si", 0.1667, 0.1667, 0.4358], ["Si", 0.3333, 0.5, 0.4358], ["Si", 0.5, 0.8333, 0.4358], ["Si", 0.5, 0.3333, 0.4358], ["Si", 0.6667, 0.6667, 0.4358], ["Si", 0.8333, 0.0, 0.4358], ["Si", 0.6667, 0.1667, 0.4358], ["Si", 0.8333, 0.5, 0.4358], ["Si", 0.0, 0.8333, 0.4358], ["Si", 0.0, 0.3333, 0.4358], ["C", 1.0, 0.5, 0.4221], ["C", 0.1667, 0.8333, 0.4221], ["C", 0.0, 0.0, 0.4221], ["C", 0.1667, 0.3333, 0.4221], ["C", 0.3333, 0.6667, 0.4221], ["C", 0.3333, 0.1667, 0.4221], ["C", 0.5, 0.5, 0.4221], ["C", 0.6667, 0.8333, 0.4221], ["C", 0.5, 1.0, 0.4221], ["C", 0.6667, 0.3333, 0.4221], ["C", 0.8333, 0.6667, 0.4221], ["C", 0.8333, 0.1667, 0.4221], ["Si", 1.0, 0.5, 0.3806], ["Si", 0.1667, 0.8333, 0.3806], ["Si", 0.0, 0.0, 0.3806], ["Si", 0.1667, 0.3333, 0.3806], ["Si", 0.3333, 0.6667, 0.3806], ["Si", 0.3333, 0.1667, 0.3806], ["Si", 0.5, 0.5, 0.3806], ["Si", 0.6667, 0.8333, 0.3806], ["Si", 0.5, 1.0, 0.3806], ["Si", 0.6667, 0.3333, 0.3806], ["Si", 0.8333, 0.6667, 0.3806], ["Si", 0.8333, 0.1667, 0.3806], ["C", 0.1667, 0.6667, 0.3667], ["C", 0.3333, 0.0, 0.3667], ["C", 0.1667, 0.1667, 0.3667], ["C", 0.3333, 0.5, 0.3667], ["C", 0.5, 0.8333, 0.3667], ["C", 0.5, 0.3333, 0.3667], ["C", 0.6667, 0.6667, 0.3667], ["C", 0.8333, 0.0, 0.3667], ["C", 0.6667, 0.1667, 0.3667], ["C", 0.8333, 0.5, 0.3667], ["C", 0.0, 0.8333, 0.3667], ["C", 0.0, 0.3333, 0.3667], ["H", 0.1667, 0.6667, 0.3432], ["H", 0.3333, 0.0, 0.3432], ["H", 0.1667, 0.1667, 0.3432], ["H", 0.3333, 0.5, 0.3432], ["H", 0.5, 0.8333, 0.3432], ["H", 0.5, 0.3333, 0.3432], ["H", 0.6667, 0.6667, 0.3432], ["H", 0.8333, 0.0, 0.3432], ["H", 0.6667, 0.1667, 0.3432], ["H", 0.8333, 0.5, 0.3432], ["H", 0.0, 0.8333, 0.3432], ["H", 0.0, 0.3333, 0.3432], ["Si", 0.9935, 0.4993, 0.9995], ["Si", 0.1707, 0.8366, 0.0007], ["Si", 0.0052, 0.0006, 0.0005], ["Si", 0.1662, 0.3334, 0.9978], ["Si", 0.3336, 0.6662, 0.9988], ["Si", 0.3341, 0.1658, 0.0013], ["Si", 0.4998, 0.4996, 0.9994], ["Si", 0.6683, 0.8354, 0.9996], ["Si", 0.4973, 0.9993, 0.0009], ["Si", 0.6632, 0.3293, 0.0009], ["Si", 0.8398, 0.6727, 0.0008], ["Si", 0.83, 0.1669, 0.999], ["C", 0.1657, 0.6656, 0.0128], ["C", 0.334, 0.0005, 0.0155], ["C", 0.1683, 0.1698, 0.0136], ["C", 0.3327, 0.4996, 0.0128], ["C", 0.4997, 0.8327, 0.0132], ["C", 0.4994, 0.3341, 0.0141], ["C", 0.6677, 0.6678, 0.0131], ["C", 0.8357, 0.0017, 0.0131], ["C", 0.6653, 0.1647, 0.0143], ["C", 0.8296, 0.4997, 0.0141], ["C", 0.0044, 0.8356, 0.0148], ["C", 0.9991, 0.3334, 0.0124], ["Si", 0.1666, 0.6663, 0.0548], ["Si", 0.3333, 0.0, 0.056], ["Si", 0.1669, 0.1676, 0.0551], ["Si", 0.3329, 0.4997, 0.0547], ["Si", 0.4998, 0.8329, 0.055], ["Si", 0.4999, 0.3337, 0.0554], ["Si", 0.6666, 0.6668, 0.055], ["Si", 0.8337, 0.0005, 0.0549], ["Si", 0.6666, 0.1663, 0.0555], ["Si", 0.8327, 0.4999, 0.0554], ["Si", 0.0009, 0.8338, 0.0557], ["Si", 0.0, 0.3332, 0.0546], ["C", 0.1667, 0.5, 0.069], ["C", 0.3333, 0.8333, 0.069], ["C", 0.1667, 1.0, 0.069], ["C", 0.3333, 0.3333, 0.069], ["C", 0.5, 0.6667, 0.069], ["C", 0.5, 0.1667, 0.069], ["C", 0.6667, 0.5, 0.069], ["C", 0.8333, 0.8333, 0.069], ["C", 0.6667, 1.0, 0.069], ["C", 0.8333, 0.3333, 0.069], ["C", 0.0, 0.6667, 0.069], ["C", 0.0, 0.1667, 0.069], ["Si", 0.1667, 0.5, 0.1106], ["Si", 0.3333, 0.8333, 0.1106], ["Si", 0.1667, 1.0, 0.1106], ["Si", 0.3333, 0.3333, 0.1106], ["Si", 0.5, 0.6667, 0.1106], ["Si", 0.5, 0.1667, 0.1106], ["Si", 0.6667, 0.5, 0.1106], ["Si", 0.8333, 0.8333, 0.1106], ["Si", 0.6667, 1.0, 0.1106], ["Si", 0.8333, 0.3333, 0.1106], ["Si", 0.0, 0.6667, 0.1106], ["Si", 0.0, 0.1667, 0.1106], ["C", 0.1667, 0.6667, 0.1244], ["C", 0.3333, 0.0, 0.1244], ["C", 0.1667, 0.1667, 0.1244], ["C", 0.3333, 0.5, 0.1244], ["C", 0.5, 0.8333, 0.1244], ["C", 0.5, 0.3333, 0.1244], ["C", 0.6667, 0.6667, 0.1244], ["C", 0.8333, 0.0, 0.1244], ["C", 0.6667, 0.1667, 0.1244], ["C", 0.8333, 0.5, 0.1244], ["C", 0.0, 0.8333, 0.1244], ["C", 0.0, 0.3333, 0.1244], ["Si", 0.1667, 0.6667, 0.1659], ["Si", 0.3333, 0.0, 0.1659], ["Si", 0.1667, 0.1667, 0.1659], ["Si", 0.3333, 0.5, 0.1659], ["Si", 0.5, 0.8333, 0.1659], ["Si", 0.5, 0.3333, 0.1659], ["Si", 0.6667, 0.6667, 0.1659], ["Si", 0.8333, 0.0, 0.1659], ["Si", 0.6667, 0.1667, 0.1659], ["Si", 0.8333, 0.5, 0.1659], ["Si", 0.0, 0.8333, 0.1659], ["Si", 0.0, 0.3333, 0.1659], ["C", 1.0, 0.5, 0.1796], ["C", 0.1667, 0.8333, 0.1796], ["C", 0.0, 0.0, 0.1796], ["C", 0.1667, 0.3333, 0.1796], ["C", 0.3333, 0.6667, 0.1796], ["C", 0.3333, 0.1667, 0.1796], ["C", 0.5, 0.5, 0.1796], ["C", 0.6667, 0.8333, 0.1796], ["C", 0.5, 1.0, 0.1796], ["C", 0.6667, 0.3333, 0.1796], ["C", 0.8333, 0.6667, 0.1796], ["C", 0.8333, 0.1667, 0.1796], ["Si", 1.0, 0.5, 0.2211], ["Si", 0.1667, 0.8333, 0.2211], ["Si", 0.0, 0.0, 0.2211], ["Si", 0.1667, 0.3333, 0.2211], ["Si", 0.3333, 0.6667, 0.2211], ["Si", 0.3333, 0.1667, 0.2211], ["Si", 0.5, 0.5, 0.2211], ["Si", 0.6667, 0.8333, 0.2211], ["Si", 0.5, 1.0, 0.2211], ["Si", 0.6667, 0.3333, 0.2211], ["Si", 0.8333, 0.6667, 0.2211], ["Si", 0.8333, 0.1667, 0.2211], ["C", 0.1667, 0.6667, 0.235], ["C", 0.3333, 0.0, 0.235], ["C", 0.1667, 0.1667, 0.235], ["C", 0.3333, 0.5, 0.235], ["C", 0.5, 0.8333, 0.235], ["C", 0.5, 0.3333, 0.235], ["C", 0.6667, 0.6667, 0.235], ["C", 0.8333, 0.0, 0.235], ["C", 0.6667, 0.1667, 0.235], ["C", 0.8333, 0.5, 0.235], ["C", 0.0, 0.8333, 0.235], ["C", 0.0, 0.3333, 0.235], ["H", 0.1667, 0.6667, 0.2585], ["H", 0.3333, 0.0, 0.2585], ["H", 0.1667, 0.1667, 0.2585], ["H", 0.3333, 0.5, 0.2585], ["H", 0.5, 0.8333, 0.2585], ["H", 0.5, 0.3333, 0.2585], ["H", 0.6667, 0.6667, 0.2585], ["H", 0.8333, 0.0, 0.2585], ["H", 0.6667, 0.1667, 0.2585], ["H", 0.8333, 0.5, 0.2585], ["H", 0.0, 0.8333, 0.2585], ["H", 0.0, 0.3333, 0.2585], ["La", 0.9065, 0.2184, 0.7853], ["O", 0.8877, 0.491, 0.7327], ["O", 0.8312, 0.8172, 0.8399], ["La", 0.0494, 0.1885, 0.6746], ["O", 0.1214, 0.6978, 0.9008], ["O", 0.8144, 0.6409, 0.6355], ["O", 0.4766, 0.8913, 0.7356], ["O", 0.1922, 0.8573, 0.9647], ["O", 0.1608, 0.0765, 0.7041], ["O", 0.099, 0.9186, 0.8629], ["La", 0.6981, 0.5816, 0.8667], ["La", 0.3112, 0.0329, 0.671], ["O", 0.6629, 0.5201, 0.6831], ["O", 0.8088, 0.2124, 0.7332], ["La", 0.6996, 0.5091, 0.9363], ["O", 0.0427, 0.8514, 0.8054], ["Be", 0.4213, 0.7207, 0.7281], ["Be", 0.6651, 0.5017, 0.6477], ["O", 0.3323, 0.186, 0.6373], ["O", 0.3954, 0.6305, 0.7605], ["O", 0.8389, 0.7852, 0.7315], ["O", 0.7598, 0.5695, 0.7745], ["Be", 0.1799, 0.9939, 0.7927], ["O", 0.7943, 0.1238, 0.895], ["La", 0.7843, 0.3332, 0.6749], ["La", 0.0634, 0.7645, 0.7407], ["O", 0.2476, 0.6217, 0.7171], ["O", 0.9755, 0.4989, 0.9639], ["O", 0.2228, 0.1477, 0.8048], ["La", 0.5183, 0.7004, 0.9265], ["O", 0.2469, 0.9843, 0.7635], ["O", 0.0814, 0.0689, 0.9068], ["La", 0.8911, 0.3346, 0.867], ["O", 0.5212, 0.4889, 0.8326], ["O", 0.5005, 0.496, 0.9632], ["La", 0.2746, 0.427, 0.8479], ["O", 0.0196, 0.3914, 0.6958], ["O", 0.2836, 0.7307, 0.833], ["La", 0.4158, 0.8265, 0.7877], ["O", 0.9355, 0.0301, 0.7591], ["Be", 0.9946, 0.8695, 0.8372], ["O", 0.4871, 0.4894, 0.9013], ["La", 0.1501, 0.64, 0.6685], ["O", 0.5126, 0.8661, 0.892], ["La", 0.869, 0.0212, 0.9325], ["La", 0.7005, 0.9422, 0.8552], ["Be", 0.1655, 0.444, 0.716], ["O", 0.7615, 0.3269, 0.7812], ["O", 0.5292, 0.4982, 0.6331], ["La", 0.2954, 0.2696, 0.9257], ["O", 0.3373, 0.1521, 0.9655], ["O", 0.0645, 0.4014, 0.8237], ["Be", 0.2203, 0.5686, 0.7543], ["O", 0.8612, 0.6894, 0.9652], ["O", 0.5603, 0.1426, 0.6924], ["La", 0.8825, 0.8014, 0.6735], ["O", 0.8259, 0.1648, 0.6422], ["O", 0.168, 0.8345, 0.6378], ["O", 0.4916, 0.9936, 0.6395], ["O", 0.0939, 0.3984, 0.7496], ["La", 0.6069, 0.5529, 0.7304], ["Be", 0.1351, 0.0666, 0.8761], ["La", 0.2296, 0.2027, 0.7468], ["O", 0.1653, 0.6605, 0.7727], ["La", 0.1358, 0.5269, 0.9306], ["O", 0.4131, 0.1002, 0.8341], ["O", 0.9732, 0.4859, 0.6377], ["O", 0.0036, 0.9984, 0.6394], ["O", 0.7684, 0.7625, 0.9086], ["Be", 0.8067, 0.4629, 0.7618], ["O", 0.6537, 0.3174, 0.965], ["Be", 0.875, 0.9488, 0.729], ["O", 0.0829, 0.7852, 0.6926], ["Be", 0.3366, 0.0052, 0.9525], ["O", 0.7243, 0.3706, 0.9001], ["O", 0.4887, 0.316, 0.7531], ["La", 0.5792, 0.3343, 0.8076], ["O", 0.1685, 0.334, 0.9614], ["La", 0.0437, 0.8367, 0.9252], ["O", 0.4786, 0.9997, 0.9651], ["O", 0.6694, 0.82, 0.6398], ["Be", 0.292, 0.14, 0.8346], ["La", 0.319, 0.8935, 0.8719], ["O", 0.6623, 0.3547, 0.6362], ["O", 0.0179, 0.9985, 0.9649], ["La", 0.5715, 0.1399, 0.7408], ["La", 0.4058, 0.526, 0.6683], ["O", 0.7881, 0.1548, 0.833], ["O", 0.8081, 0.4806, 0.8392], ["O", 0.3459, 0.0322, 0.9174], ["La", 0.6172, 0.938, 0.6768], ["O", 0.8436, 0.9864, 0.6979], ["O", 0.3363, 0.6624, 0.9625], ["O", 0.8134, 0.1618, 0.963], ["O", 0.6706, 0.8408, 0.9636], ["La", 0.7958, 0.8056, 0.7874], ["La", 0.0468, 0.609, 0.8163], ["O", 0.5292, 0.706, 0.7047], ["O", 0.2544, 0.2059, 0.8623], ["O", 0.3442, 0.6718, 0.6386], ["O", 0.1835, 0.3574, 0.6384], ["La", 0.6232, 0.1446, 0.9263], ["Be", 0.9417, 0.371, 0.7289], ["O", 0.1438, 0.4001, 0.8889], ["O", 0.6417, 0.8808, 0.8045], ["O", 0.2615, 0.374, 0.7069]]}, "structure_after_r2scan": {"lattice_angstrom": [[9.228, 5.328, 0.0], [-9.228, 5.328, 0.0], [0.0, 0.0, 45.545]], "sites_fractional": [["Si", 0.99, 0.4916, 0.6013], ["Si", 0.1645, 0.8299, 0.6019], ["Si", 0.9995, 0.9971, 0.6025], ["Si", 0.1645, 0.3336, 0.6018], ["Si", 0.3372, 0.6664, 0.6026], ["Si", 0.3321, 0.171, 0.6017], ["Si", 0.5064, 0.4996, 0.5979], ["Si", 0.668, 0.83, 0.6029], ["Si", 0.4962, 0.9967, 0.6034], ["Si", 0.6633, 0.3323, 0.5995], ["Si", 0.8315, 0.6623, 0.5995], ["Si", 0.8288, 0.1624, 0.6042], ["C", 0.1651, 0.6615, 0.5894], ["C", 0.3312, 0.9998, 0.589], ["C", 0.1637, 0.1661, 0.5883], ["C", 0.3348, 0.4991, 0.5883], ["C", 0.501, 0.8327, 0.5889], ["C", 0.4979, 0.33, 0.5858], ["C", 0.669, 0.6687, 0.5862], ["C", 0.8328, 0.9988, 0.5893], ["C", 0.6642, 0.1637, 0.5891], ["C", 0.8308, 0.497, 0.586], ["C", 0.9993, 0.8312, 0.5881], ["C", 0.9956, 0.3285, 0.5885], ["Si", 0.1665, 0.6656, 0.547], ["Si", 0.3331, 0.0001, 0.547], ["Si", 0.1657, 0.1664, 0.5467], ["Si", 0.3334, 0.5, 0.5465], ["Si", 0.5003, 0.8333, 0.547], ["Si", 0.4993, 0.332, 0.5454], ["Si", 0.6674, 0.6679, 0.5456], ["Si", 0.8332, 0.0001, 0.5472], ["Si", 0.6663, 0.1657, 0.547], ["Si", 0.8331, 0.4994, 0.5456], ["Si", 0.9999, 0.8332, 0.5465], ["Si", 0.9986, 0.3316, 0.5468], ["C", 0.1667, 0.5, 0.5327], ["C", 0.3333, 0.8333, 0.5327], ["C", 0.1667, 1.0, 0.5327], ["C", 0.3333, 0.3333, 0.5327], ["C", 0.5, 0.6667, 0.5327], ["C", 0.5, 0.1667, 0.5327], ["C", 0.6667, 0.5, 0.5327], ["C", 0.8333, 0.8333, 0.5327], ["C", 0.6667, 1.0, 0.5327], ["C", 0.8333, 0.3333, 0.5327], ["C", 0.0, 0.6667, 0.5327], ["C", 0.0, 0.1667, 0.5327], ["Si", 0.1667, 0.5, 0.4911], ["Si", 0.3333, 0.8333, 0.4911], ["Si", 0.1667, 1.0, 0.4911], ["Si", 0.3333, 0.3333, 0.4911], ["Si", 0.5, 0.6667, 0.4911], ["Si", 0.5, 0.1667, 0.4911], ["Si", 0.6667, 0.5, 0.4911], ["Si", 0.8333, 0.8333, 0.4911], ["Si", 0.6667, 1.0, 0.4911], ["Si", 0.8333, 0.3333, 0.4911], ["Si", 0.0, 0.6667, 0.4911], ["Si", 0.0, 0.1667, 0.4911], ["C", 0.1667, 0.6667, 0.4773], ["C", 0.3333, 0.0, 0.4773], ["C", 0.1667, 0.1667, 0.4773], ["C", 0.3333, 0.5, 0.4773], ["C", 0.5, 0.8333, 0.4773], ["C", 0.5, 0.3333, 0.4773], ["C", 0.6667, 0.6667, 0.4773], ["C", 0.8333, 0.0, 0.4773], ["C", 0.6667, 0.1667, 0.4773], ["C", 0.8333, 0.5, 0.4773], ["C", 0.0, 0.8333, 0.4773], ["C", 0.0, 0.3333, 0.4773], ["Si", 0.1667, 0.6667, 0.4358], ["Si", 0.3333, 0.0, 0.4358], ["Si", 0.1667, 0.1667, 0.4358], ["Si", 0.3333, 0.5, 0.4358], ["Si", 0.5, 0.8333, 0.4358], ["Si", 0.5, 0.3333, 0.4358], ["Si", 0.6667, 0.6667, 0.4358], ["Si", 0.8333, 0.0, 0.4358], ["Si", 0.6667, 0.1667, 0.4358], ["Si", 0.8333, 0.5, 0.4358], ["Si", 0.0, 0.8333, 0.4358], ["Si", 0.0, 0.3333, 0.4358], ["C", 1.0, 0.5, 0.4221], ["C", 0.1667, 0.8333, 0.4221], ["C", 0.0, 0.0, 0.4221], ["C", 0.1667, 0.3333, 0.4221], ["C", 0.3333, 0.6667, 0.4221], ["C", 0.3333, 0.1667, 0.4221], ["C", 0.5, 0.5, 0.4221], ["C", 0.6667, 0.8333, 0.4221], ["C", 0.5, 1.0, 0.4221], ["C", 0.6667, 0.3333, 0.4221], ["C", 0.8333, 0.6667, 0.4221], ["C", 0.8333, 0.1667, 0.4221], ["Si", 1.0, 0.5, 0.3806], ["Si", 0.1667, 0.8333, 0.3806], ["Si", 0.0, 0.0, 0.3806], ["Si", 0.1667, 0.3333, 0.3806], ["Si", 0.3333, 0.6667, 0.3806], ["Si", 0.3333, 0.1667, 0.3806], ["Si", 0.5, 0.5, 0.3806], ["Si", 0.6667, 0.8333, 0.3806], ["Si", 0.5, 1.0, 0.3806], ["Si", 0.6667, 0.3333, 0.3806], ["Si", 0.8333, 0.6667, 0.3806], ["Si", 0.8333, 0.1667, 0.3806], ["C", 0.1667, 0.6667, 0.3667], ["C", 0.3333, 0.0, 0.3667], ["C", 0.1667, 0.1667, 0.3667], ["C", 0.3333, 0.5, 0.3667], ["C", 0.5, 0.8333, 0.3667], ["C", 0.5, 0.3333, 0.3667], ["C", 0.6667, 0.6667, 0.3667], ["C", 0.8333, 0.0, 0.3667], ["C", 0.6667, 0.1667, 0.3667], ["C", 0.8333, 0.5, 0.3667], ["C", 0.0, 0.8333, 0.3667], ["C", 0.0, 0.3333, 0.3667], ["H", 0.1667, 0.6667, 0.3432], ["H", 0.3333, 0.0, 0.3432], ["H", 0.1667, 0.1667, 0.3432], ["H", 0.3333, 0.5, 0.3432], ["H", 0.5, 0.8333, 0.3432], ["H", 0.5, 0.3333, 0.3432], ["H", 0.6667, 0.6667, 0.3432], ["H", 0.8333, 0.0, 0.3432], ["H", 0.6667, 0.1667, 0.3432], ["H", 0.8333, 0.5, 0.3432], ["H", 0.0, 0.8333, 0.3432], ["H", 0.0, 0.3333, 0.3432], ["Si", 0.9931, 0.4986, 0.9997], ["Si", 0.1707, 0.8359, 0.0004], ["Si", 0.0064, 0.0025, 0.0005], ["Si", 0.1651, 0.3352, 0.9988], ["Si", 0.3364, 0.6679, 0.9992], ["Si", 0.3338, 0.1658, 0.0007], ["Si", 0.4986, 0.4995, 0.9995], ["Si", 0.6695, 0.8368, 0.9995], ["Si", 0.498, 0.0002, 0.0012], ["Si", 0.6637, 0.3316, 0.0014], ["Si", 0.8415, 0.6751, 0.0006], ["Si", 0.8299, 0.1684, 0.9995], ["C", 0.1665, 0.6658, 0.0125], ["C", 0.3334, 0.0006, 0.0151], ["C", 0.1691, 0.1709, 0.0136], ["C", 0.3332, 0.5008, 0.0132], ["C", 0.5015, 0.8344, 0.0134], ["C", 0.4986, 0.334, 0.014], ["C", 0.6682, 0.6683, 0.0127], ["C", 0.8364, 0.0029, 0.0129], ["C", 0.6653, 0.1663, 0.0144], ["C", 0.8307, 0.5018, 0.0141], ["C", 0.0056, 0.8371, 0.0147], ["C", 0.9982, 0.334, 0.013], ["Si", 0.1667, 0.6663, 0.0547], ["Si", 0.3331, 0.0, 0.0558], ["Si", 0.1672, 0.1677, 0.0551], ["Si", 0.3331, 0.4998, 0.0549], ["Si", 0.5002, 0.8332, 0.0551], ["Si", 0.4994, 0.3334, 0.0553], ["Si", 0.6667, 0.6667, 0.0548], ["Si", 0.8339, 0.0007, 0.0549], ["Si", 0.6664, 0.1664, 0.0556], ["Si", 0.8327, 0.5003, 0.0554], ["Si", 0.0012, 0.834, 0.0556], ["Si", 0.9997, 0.3332, 0.0548], ["C", 0.1667, 0.5, 0.069], ["C", 0.3333, 0.8333, 0.069], ["C", 0.1667, 1.0, 0.069], ["C", 0.3333, 0.3333, 0.069], ["C", 0.5, 0.6667, 0.069], ["C", 0.5, 0.1667, 0.069], ["C", 0.6667, 0.5, 0.069], ["C", 0.8333, 0.8333, 0.069], ["C", 0.6667, 1.0, 0.069], ["C", 0.8333, 0.3333, 0.069], ["C", 0.0, 0.6667, 0.069], ["C", 0.0, 0.1667, 0.069], ["Si", 0.1667, 0.5, 0.1106], ["Si", 0.3333, 0.8333, 0.1106], ["Si", 0.1667, 1.0, 0.1106], ["Si", 0.3333, 0.3333, 0.1106], ["Si", 0.5, 0.6667, 0.1106], ["Si", 0.5, 0.1667, 0.1106], ["Si", 0.6667, 0.5, 0.1106], ["Si", 0.8333, 0.8333, 0.1106], ["Si", 0.6667, 1.0, 0.1106], ["Si", 0.8333, 0.3333, 0.1106], ["Si", 0.0, 0.6667, 0.1106], ["Si", 0.0, 0.1667, 0.1106], ["C", 0.1667, 0.6667, 0.1244], ["C", 0.3333, 0.0, 0.1244], ["C", 0.1667, 0.1667, 0.1244], ["C", 0.3333, 0.5, 0.1244], ["C", 0.5, 0.8333, 0.1244], ["C", 0.5, 0.3333, 0.1244], ["C", 0.6667, 0.6667, 0.1244], ["C", 0.8333, 0.0, 0.1244], ["C", 0.6667, 0.1667, 0.1244], ["C", 0.8333, 0.5, 0.1244], ["C", 0.0, 0.8333, 0.1244], ["C", 0.0, 0.3333, 0.1244], ["Si", 0.1667, 0.6667, 0.1659], ["Si", 0.3333, 0.0, 0.1659], ["Si", 0.1667, 0.1667, 0.1659], ["Si", 0.3333, 0.5, 0.1659], ["Si", 0.5, 0.8333, 0.1659], ["Si", 0.5, 0.3333, 0.1659], ["Si", 0.6667, 0.6667, 0.1659], ["Si", 0.8333, 0.0, 0.1659], ["Si", 0.6667, 0.1667, 0.1659], ["Si", 0.8333, 0.5, 0.1659], ["Si", 0.0, 0.8333, 0.1659], ["Si", 0.0, 0.3333, 0.1659], ["C", 1.0, 0.5, 0.1796], ["C", 0.1667, 0.8333, 0.1796], ["C", 0.0, 0.0, 0.1796], ["C", 0.1667, 0.3333, 0.1796], ["C", 0.3333, 0.6667, 0.1796], ["C", 0.3333, 0.1667, 0.1796], ["C", 0.5, 0.5, 0.1796], ["C", 0.6667, 0.8333, 0.1796], ["C", 0.5, 1.0, 0.1796], ["C", 0.6667, 0.3333, 0.1796], ["C", 0.8333, 0.6667, 0.1796], ["C", 0.8333, 0.1667, 0.1796], ["Si", 1.0, 0.5, 0.2211], ["Si", 0.1667, 0.8333, 0.2211], ["Si", 0.0, 0.0, 0.2211], ["Si", 0.1667, 0.3333, 0.2211], ["Si", 0.3333, 0.6667, 0.2211], ["Si", 0.3333, 0.1667, 0.2211], ["Si", 0.5, 0.5, 0.2211], ["Si", 0.6667, 0.8333, 0.2211], ["Si", 0.5, 1.0, 0.2211], ["Si", 0.6667, 0.3333, 0.2211], ["Si", 0.8333, 0.6667, 0.2211], ["Si", 0.8333, 0.1667, 0.2211], ["C", 0.1667, 0.6667, 0.235], ["C", 0.3333, 0.0, 0.235], ["C", 0.1667, 0.1667, 0.235], ["C", 0.3333, 0.5, 0.235], ["C", 0.5, 0.8333, 0.235], ["C", 0.5, 0.3333, 0.235], ["C", 0.6667, 0.6667, 0.235], ["C", 0.8333, 0.0, 0.235], ["C", 0.6667, 0.1667, 0.235], ["C", 0.8333, 0.5, 0.235], ["C", 0.0, 0.8333, 0.235], ["C", 0.0, 0.3333, 0.235], ["H", 0.1667, 0.6667, 0.2585], ["H", 0.3333, 0.0, 0.2585], ["H", 0.1667, 0.1667, 0.2585], ["H", 0.3333, 0.5, 0.2585], ["H", 0.5, 0.8333, 0.2585], ["H", 0.5, 0.3333, 0.2585], ["H", 0.6667, 0.6667, 0.2585], ["H", 0.8333, 0.0, 0.2585], ["H", 0.6667, 0.1667, 0.2585], ["H", 0.8333, 0.5, 0.2585], ["H", 0.0, 0.8333, 0.2585], ["H", 0.0, 0.3333, 0.2585], ["La", 0.8634, 0.1743, 0.7837], ["O", 0.8871, 0.4709, 0.7432], ["O", 0.8545, 0.8149, 0.8393], ["La", 0.0202, 0.1678, 0.6731], ["O", 0.1153, 0.7148, 0.8962], ["O", 0.8171, 0.6408, 0.6353], ["O", 0.4617, 0.8557, 0.7339], ["O", 0.1918, 0.852, 0.964], ["O", 0.1291, 0.0454, 0.7019], ["O", 0.1391, 0.9719, 0.8551], ["La", 0.7169, 0.5743, 0.8661], ["La", 0.299, 0.0216, 0.6692], ["O", 0.6717, 0.5032, 0.6831], ["O", 0.7832, 0.1904, 0.735], ["La", 0.7045, 0.5161, 0.9373], ["O", 0.0572, 0.8448, 0.8026], ["Be", 0.4034, 0.6865, 0.7256], ["Be", 0.6712, 0.4999, 0.6476], ["O", 0.3338, 0.1909, 0.6375], ["O", 0.3917, 0.5899, 0.757], ["O", 0.8358, 0.7653, 0.7322], ["O", 0.7187, 0.5347, 0.7759], ["Be", 0.1993, 0.9833, 0.7898], ["O", 0.7672, 0.1019, 0.896], ["La", 0.7577, 0.3056, 0.6742], ["La", 0.0719, 0.7326, 0.7415], ["O", 0.2273, 0.593, 0.7176], ["O", 0.9719, 0.4947, 0.9641], ["O", 0.2489, 0.1359, 0.8022], ["La", 0.5265, 0.7004, 0.9263], ["O", 0.2611, 0.9655, 0.7607], ["O", 0.0848, 0.0813, 0.9045], ["La", 0.9019, 0.327, 0.8688], ["O", 0.5394, 0.52, 0.8325], ["O", 0.4966, 0.4936, 0.963], ["La", 0.3135, 0.4779, 0.8559], ["O", 0.9895, 0.3737, 0.6972], ["O", 0.3143, 0.7447, 0.8314], ["La", 0.429, 0.7878, 0.7854], ["O", 0.9325, 0.015, 0.7583], ["Be", 0.0174, 0.8814, 0.8338], ["O", 0.4982, 0.4917, 0.9013], ["La", 0.1396, 0.6169, 0.6671], ["O", 0.4949, 0.8089, 0.8848], ["La", 0.8727, 0.031, 0.9338], ["La", 0.7127, 0.9267, 0.8555], ["Be", 0.1381, 0.4165, 0.7152], ["O", 0.6956, 0.2754, 0.7831], ["O", 0.5372, 0.5028, 0.6331], ["La", 0.2909, 0.2903, 0.9278], ["O", 0.3352, 0.1497, 0.9645], ["O", 0.0927, 0.4239, 0.8337], ["Be", 0.2121, 0.5332, 0.7544], ["O", 0.8674, 0.696, 0.9648], ["O", 0.5349, 0.1177, 0.693], ["La", 0.8905, 0.7939, 0.6745], ["O", 0.8203, 0.1587, 0.6411], ["O", 0.1603, 0.8231, 0.6379], ["O", 0.4879, 0.9891, 0.6393], ["O", 0.0817, 0.3643, 0.7495], ["La", 0.5964, 0.5353, 0.7295], ["Be", 0.147, 0.0995, 0.874], ["La", 0.2013, 0.1826, 0.744], ["O", 0.1749, 0.6324, 0.774], ["La", 0.1451, 0.5649, 0.9324], ["O", 0.4245, 0.1156, 0.8397], ["O", 0.9631, 0.4735, 0.637], ["O", 0.0034, 0.9918, 0.6388], ["O", 0.7788, 0.772, 0.9066], ["Be", 0.773, 0.4272, 0.7673], ["O", 0.6544, 0.3234, 0.9654], ["Be", 0.8678, 0.9275, 0.7289], ["O", 0.0788, 0.7591, 0.6936], ["Be", 0.3381, 0.0028, 0.9526], ["O", 0.7431, 0.3837, 0.9016], ["O", 0.458, 0.2952, 0.7483], ["La", 0.5198, 0.3168, 0.8052], ["O", 0.1633, 0.3379, 0.9625], ["La", 0.0496, 0.853, 0.9246], ["O", 0.4798, 0.0003, 0.9653], ["O", 0.6729, 0.8223, 0.6389], ["Be", 0.2767, 0.1208, 0.8373], ["La", 0.3375, 0.9048, 0.8712], ["O", 0.6603, 0.3512, 0.6352], ["O", 0.0215, 0.0027, 0.9647], ["La", 0.5311, 0.1059, 0.7416], ["La", 0.3833, 0.4861, 0.666], ["O", 0.8284, 0.1442, 0.835], ["O", 0.8413, 0.4852, 0.8417], ["O", 0.3519, 0.0213, 0.9172], ["La", 0.5949, 0.9057, 0.6763], ["O", 0.8231, 0.9602, 0.6983], ["O", 0.3454, 0.6682, 0.9629], ["O", 0.8119, 0.1647, 0.9634], ["O", 0.6758, 0.8446, 0.9633], ["La", 0.8043, 0.7835, 0.7872], ["La", 0.0702, 0.6133, 0.8193], ["O", 0.5041, 0.6709, 0.7011], ["O", 0.2607, 0.2367, 0.859], ["O", 0.3463, 0.6641, 0.6393], ["O", 0.1661, 0.3458, 0.6379], ["La", 0.6244, 0.1577, 0.9282], ["Be", 0.9199, 0.3478, 0.7313], ["O", 0.1746, 0.4209, 0.8984], ["O", 0.6721, 0.895, 0.8002], ["O", 0.2254, 0.3419, 0.7035]]}, "definitions": "The barrier for holes is the channel's valence edge less the insulator's, and that for electrons is the insulator's conduction edge less the channel's. By our own rule, the glass's valence edge passes over one filled level for every 20 anions, which in oxides usually puts it 0.2 to 0.7 eV under the highest, and with nitrogen can put it further. Its conduction edge passes over up to as many empty levels that are spread over fewer than ten atoms.", "run_times": ["r²SCAN and HSE06 on the channel's crystal (8 atoms): 8 s on 16 vCPUs (Intel Xeon).", "melt, quench and vibrations of the glass with PET-MAD, 6 runs (101 atoms): 2,463 to 2,629 s each on 4 vCPUs (AMD EPYC).", "r²SCAN relaxation of the glass in the DFT code, 6 runs (101 atoms): 337 to 591 s each on 16 vCPUs (AMD EPYC, Intel Xeon).", "levels of the glass in the DFT code, once with HSE06 and twice with dielectric-dependent PBE0, 6 runs (101 atoms): 236 to 787 s each on 16 vCPUs (AMD EPYC, Intel Xeon).", "melt and quench of the insulator on the channel with PET-MAD, 10 runs (274 atoms): 826 to 1,946 s each on 16 vCPUs (AMD EPYC, Intel Xeon).", "r²SCAN relaxation of the stack in the DFT code, 10 runs (370 atoms): 207 to 620 s each on 16 vCPUs (AMD EPYC, Intel Xeon)."]}